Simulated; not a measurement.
{"formula": "WOBr4", "space_group": "I4", "property": "point defect", "of": {"defect": "interstitial H"}, "method": {"name": "HSE06 supercell at one k-point, with the atoms held where r²SCAN+rVV10 left them after a search in PBEsol, and corrected for its size", "program": "VASP 6.6.1, with our DFT code for the band gap and the permittivities, and pydefect 0.10.1 for the correction"}, "notes": ["Charges from +1 to −1 were calculated, in a supercell of 48 atoms whose images lie 11.9 Å apart. There, at one mean-value k-point, away from Γ, VASP relaxed eleven defect structures with PBEsol, and then, with r²SCAN+rVV10, the best at each charge that the defect held. A relaxation stops, often at its first step in the second functional, once it is predicted to gain under 4 meV more in the first or 8 meV in the second, and that gain is counted. One that runs out of steps may have up to 50 meV left. The size correction (after Kumagai and Oba) uses a static permittivity of 8.2 to 9.4 by axis.", "Only its likeliest places were calculated, so a lower one may have been missed. Only the nearest neighbours are listed, so longer bonds may be left out.", "The remaining notes are on the crystal's structure and ground state.", "The gap of a halide in r²SCAN+rVV10 is typically 25 to 35% too narrow, by our tests.", "With spin–orbit coupling a gap in r²SCAN+rVV10 is usually too narrow, so it needn't be nearer the real one than the gap without."], "caution": "Some of these results are doubtful; see the notes after them.", "structure": {"cell": {"a": 9.03, "c": 3.85}, "sites": [["W", "2a", 0, 0, 0], ["O", "2a", 0, 0, 0.4557], ["Br", "8c", 0.0715, 0.7388, 0.9377]], "relaxed_in": "r²SCAN+rVV10", "starting_structure": "a calculated one from the Materials Project"}, "values": {"host_band_gap_eV": 1.8, "stable_charges": null, "transition_levels": [{"charges": "+1/0", "above_valence_band_eV": null, "below_conduction_band_eV": null}]}, "ground_state": {"method": "r²SCAN+rVV10", "program": "our DFT code", "energy_above_hull_meV_per_atom": 0, "magnetic_order": "none"}, "notes_on_the_results": {"notes": ["VASP then ran HSE06 on three of the defect's structures and on the perfect cell, with the atoms held. Those are the states that were stable in r²SCAN or might become so, and the hybrid hasn't tested any other charge. The valence-band top is the perfect cell's highest level, moved by r²SCAN's step from its k-point to the true top, and the gap of 1.8 eV is HSE06's by our DFT code. These values leave out spin–orbit coupling, which narrows the ground state's gap by 0.21 eV.", "The study in r²SCAN has these doubts. At a charge of +1 the search missed a lower structure, that of the next charge, so its energy and levels aren't settled. That charge may be the lowest in mid-gap, so the energy there isn't settled. The hybrid ran only on its structures, so a level beside a charge of +1 isn't settled here either.", "As the Fermi level rises through the gap, the defect's charge seems to go from +1 to 0. (+1/0) isn't settled, and came out 1.26 eV above the valence-band top and 0.54 eV below the conduction-band bottom. No negative state was found to be stable in the gap.", "Counting from the valence-band top, the study from r²SCAN+rVV10's energies, in the same gap, has (+1/0) at 1.54 eV. Not all of that study's levels are settled.", "At a charge of +1, it has 1 O at 0.98 Å. At a charge of 0, with one unpaired electron and 66% of the atoms' spin on one W, it has 2 Br at 1.67 to 1.73 Å."], "on_the_method": {"known_error": "This sort of defect wasn't checked systematically, but donors' levels deeper than 0.1 eV were 0.3 eV from measured ones on average, and anion vacancies' 0.5 eV."}}, "run_times": {"this_property": ["Our DFT code, r²SCAN single point, 2 runs (6 atoms): 5 s (81 k-points) and 14 s (320 k-points) on 4 vCPUs (AMD EPYC).", "Our DFT code, r²SCAN single point with band energies, 2 runs (6 atoms, 81 k-points): 7 s (bands at 18 k-points) and 14 s (bands at 79 k-points) on 4 vCPUs (AMD EPYC).", "Our DFT code, HSE06 single point with band energies (6 atoms, 162 k-points, bands at 1 k-point): 37 s on 16 vCPUs (AMD EPYC).", "Our DFT code, r²SCAN single point with band energies (6 atoms, 192 k-points, bands at 4 k-points): 12 s on 4 vCPUs (Intel Xeon).", "Our DFT code, r²SCAN DFPT Γ-point phonons, permittivity and Born charges with their ground state (6 atoms, 160 k-points, further k-points of its own for the field's response): 20 s on 16 vCPUs (Intel Xeon).", "pydefect, finite-size charge corrections, 16 runs: 2 to 5 s each on 4 vCPUs, summing to 39 s.", "Its runs, timed or not, include those on the perfect crystal, and the semilocal search for the defect's structures."]}}